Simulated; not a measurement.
{"property": "how strain changes a hop's barrier", "host": "monoclinic ZrO2", "formula": "ZrO2", "defect": "Cl on a site of O paired with a vacancy of O", "symbol": "Cl_O–v_O", "method": "Plane-wave PAW DFT, in a supercell of 144 sites with one k-point away from Γ, Gaussian smearing of 0.01 eV and no symmetry, at 0 K and without vibrations, dispersion or spin–orbit coupling. The starts are the lowest form and the highest saddle of the lowest path for long-range travel that a search with elastic bands had found in r²SCAN, without strain and with an older build. That path keeps the vacancy within 4.3 Å of the guest. r²SCAN relaxed the atoms to 0.005 eV/Å without strain, and to 0.01 at each strain of the series. The saddle, to twice those forces, came from a minimum-mode search that tested its curvature and order once but not its ends, and was mostly followed by relaxations across that mode and our own Newton steps along it. HSE06 and PBEsol each moved the atoms again, without strain. Each method has its own lattice and elastic constants, and its cutoff's middle is 570 eV in r²SCAN, 510 eV in HSE06 and 510 eV in PBEsol. Each relaxed cell was searched for lower electronic states. A strained one starts from the unstrained structure and magnetic order, so another form may come lower under strain. Dipoles come from the stress less the perfect supercell's, averaged over the defect's own symmetry. Charged formation energies have Kumagai and Oba's correction, with r²SCAN's static permittivity and its slope in the strain. Their dipoles take the band edge's own slope, in place of the program's estimated offset. A barrier is a plain difference of energies.", "known_error": "This kind missed its check against measurements. The main methods missed five measured migration volumes, all small, by 93% of their mean size on average. Only one was in a host with a gap, germanium, where r²SCAN has the right sign but over twice the size. No saddle's anisotropy was checked. A migration volume can depend on the supercell's size, mostly in oxides and Ge. In r²SCAN a larger supercell changed 13 of 77 migration volumes by over 10% and 0.5 Å³, with a median of 19% among those. Ten of them were among the 32 in oxides, and two among the five in Ge.", "definitions": "Strain and stress are positive in tension. The conventional cell's a lies along x and its b in the plane of x and y, and tensors are listed as xx, yy, zz, yz, xz and xy. The elastic dipole is minus the formation energy's slope in the strain, with the atoms' chemical potentials fixed. The relaxation volume is that energy's slope in the pressure, where 1 Å³ is 6.24 meV/GPa. It's the crystal's change of volume at a fixed number of sites. An atom's listed neighbours are only its nearest, and may leave out bonds that are over about a tenth longer. So these volumes and the series leave out the new site that a vacancy's atom may take elsewhere, which its formation volume and enthalpy would include. A charged defect's values depend on where its electrons go, and have the Fermi level tied to the valence band's top unless they name the conduction band. Where a strain splits either edge, dipoles and slopes take its mean. The barrier is the saddle's energy over the lowest form's, which needn't lie beside it, and leaves out the defect's formation. The migration dipole is the saddle's less the mean over the lowest form's orientations, and a positive migration volume means that pressure raises the barrier. Under biaxial strain the crystal is a film on the named plane with a free face, and under uniaxial stress a bar along the named direction with free sides, both by linear elasticity.", "notes": ["Another saddle on the path lay within 0.15 eV of this one, and could become the highest under strain.", "Another form lay within 0.15 eV of the lowest, and could fall below it under strain.", "This charge needn't be the stable one at a given Fermi level.", "Without strain, one such path runs only within one plane, or any equivalent one, and the search found none as low that spreads further.", "The series has no value for the saddle at any strain, since its run didn't finish."], "host_crystal": {"space_group": "P2_1/c", "a_b_c_Å": {"r²SCAN": [5.153, 5.225, 5.33], "HSE06": [5.15, 5.197, 5.323], "PBEsol": [5.128, 5.211, 5.296]}, "β_in_r²SCAN_degrees": 99.4, "volume_per_atom_Å3": {"r²SCAN": 11.8, "HSE06": 11.71, "PBEsol": 11.63}, "bulk_modulus_GPa": {"r²SCAN": 176, "HSE06": 203, "PBEsol": 170}, "elastic_constants_in_r²SCAN_GPa": {"C11": 320, "C12": 175, "C13": 88, "C15": 48, "C22": 399, "C23": 166, "C25": -6, "C33": 248, "C35": 9, "C44": 86, "C46": -10, "C55": 89, "C66": 130}, "band_gap_eV": {"r²SCAN": 4.15, "HSE06": 5.3, "PBEsol": 3.59}, "gap_under_pressure_meV_per_GPa": {"r²SCAN": 0.8, "HSE06": -3.6, "PBEsol": 6.0}}, "lowest_form": {"charge": 1, "net_spin_μB": 0, "structure_in_r²SCAN": {"point_group_within_0.1_Å": "1", "in_words": "One Cl has 2 Zr at 2.42 to 2.50 Å, 1 Zr at 2.70 Å, 4 O at 2.72 to 2.82 Å and 1 Zr at 3.03 Å, and lies 0.85 Å from a site of O, which in the perfect crystal has 3 neighbours at a mean 2.09 Å. A site of O, which in the perfect crystal has 3 neighbours at a mean 2.09 Å, is empty, with 3 Zr at 2.08 to 2.18 Å from its middle. The host's other largest moves are Zr by 0.35 Å and O by 0.33 Å.", "nearest_atoms_Å": ["Cl -0.39 1.05 -0.17", "Zr -1.34 -2.17 -0.12", "Zr 1.15 -1.71 2.10", "Zr 1.91 0.35 -0.52", "Zr -1.49 3.29 -0.02", "Zr -0.93 0.83 -2.81", "O -2.37 2.06 -1.74", "O -0.74 2.65 2.00", "O 0.86 -0.18 -2.38", "O -2.02 -0.70 -1.57", "Zr -1.78 0.93 2.51"]}, "Bader_charges_and_volumes_in_r²SCAN": "Cl -0.76 e and 19.4 Å³; the perfect host's O -1.34 e and 12.7 Å³; the perfect host's Zr +2.69 e and 10.0 Å³", "elastic_dipole_eV": {"r²SCAN": [4.0, 13.6, -0.2, 3.1, 2.7, -6.2], "HSE06": [4.8, 14.3, 1.4, 3.6, 2.6, -6.8], "PBEsol": [3.0, 12.1, -0.8, 2.5, 2.8, -5.2]}, "relaxation_volume_Å3": {"r²SCAN": 1.0, "HSE06": 3.1, "PBEsol": 0.3}, "relaxation_volume_with_the_Fermi_level_at_the_conduction_band_Å3": {"r²SCAN": 1.1, "HSE06": 2.5, "PBEsol": 1.3}}, "saddle": {"charge": 1, "net_spin_μB": 0, "structure_in_r²SCAN": {"point_group_within_0.1_Å": "1", "in_words": "One Cl has 3 Zr at 2.41 to 2.56 Å and 4 O at 2.63 to 2.79 Å, and lies 0.54 Å from a site of O, which in the perfect crystal has 3 neighbours at a mean 2.09 Å. One O lies between the sites, with 1 Zr at 1.92 Å and 1 Zr at 2.24 Å. A site of O, which in the perfect crystal has 3 neighbours at a mean 2.09 Å, is empty, with 2 Zr at 2.19 to 2.23 Å and 1 Zr at 2.39 Å from its middle. A site of O, which in the perfect crystal has 3 neighbours at a mean 2.09 Å, is empty, with 1 Zr at 1.81 Å, 1 Zr at 2.04 Å and 1 Zr at 2.24 Å from its middle. The host's other largest moves are Zr by 0.39 Å and Zr by 0.33 Å. The largest moments, in μB, are 0.14 on Zr.", "nearest_atoms_Å": ["Cl -0.73 0.05 1.95", "O 0.45 0.09 -0.77", "Zr 1.43 2.10 -0.80", "Zr -1.42 -0.24 -0.51", "Zr 1.69 -3.02 -0.88", "Zr -0.93 1.93 -3.06", "Zr 1.52 -0.81 1.95", "Zr -1.94 2.15 2.36", "O 0.18 -2.38 2.40", "O -2.92 0.93 0.65", "O -1.13 1.41 4.33", "O -2.40 -1.86 0.79"]}, "Bader_charges_and_volumes_in_r²SCAN": "Cl -0.72 e and 19.4 Å³; O -1.39 e and 15.6 Å³", "elastic_dipole_eV": {"r²SCAN": [8.2, 13.9, 1.4, 3.3, 6.7, -12.3], "HSE06": [9.4, 14.9, 4.1, 3.5, 6.3, -12.7], "PBEsol": [6.6, 11.4, -0.9, 3.2, 6.6, -11.8]}, "relaxation_volume_Å3": {"r²SCAN": 2.4, "HSE06": 5.1, "PBEsol": 0.5}, "relaxation_volume_with_the_Fermi_level_at_the_conduction_band_Å3": {"r²SCAN": 2.5, "HSE06": 4.5, "PBEsol": 1.4}}, "hop": {"largest_moves_between_its_ends": "O by (0.6, -2.5, 0.9) Å", "barrier_eV": {"r²SCAN": 2.45, "HSE06": 2.6, "PBEsol": 2.19}, "migration_dipole_eV": {"r²SCAN": [4.1, 0.3, 1.6, 3.3, 3.9, -12.3], "HSE06": [4.6, 0.6, 2.6, 3.5, 3.7, -12.7], "PBEsol": [3.5, -0.7, -0.2, 3.2, 3.8, -11.8]}, "migration_volume_Å3": {"r²SCAN": 1.4, "HSE06": 1.9, "PBEsol": 0.2}, "slopes_of_the_barrier": {"meV_per_%_of_biaxial_strain": {"(0 0 1)": {"r²SCAN": -13, "HSE06": -12, "PBEsol": -17}}, "meV_per_%_of_strain_under_uniaxial_stress": {"[1 0 0]": {"r²SCAN": -18, "HSE06": -21, "PBEsol": -17}}}, "classical_rates_with_an_assumed_prefactor_of_1e13_per_s": {"at_400_°C": {"log10_of_hops_per_s": {"r²SCAN": -5.4, "HSE06": -6.5, "PBEsol": -3.4}, "factor_at_1_GPa_of_pressure": {"r²SCAN": 0.86, "HSE06": 0.81, "PBEsol": 0.98}, "range_of_the_methods_in_decades": 3.1}}}, "agreement_of_the_methods": "Each of the defect's volumes and slopes has 3 methods. Of the 7 that aren't close to zero, they agree on every sign, and their range is a median 68% of the largest size.", "series_in_r²SCAN": {"hydrostatic_pressure": {"volume_change_%": [-1.5, 0.0, 1.5], "pressure_GPa": [2.44, 0.0, -2.84], "lowest_form": {"mean_distance_from_Cl_to_its_3_nearest_Zr_Å": [2.541, 2.542, 2.537], "mean_distance_from_an_empty_site_of_O_to_its_neighbours_Å": [2.141, 2.146, 2.155]}, "saddle": {"mean_distance_from_Cl_to_its_3_nearest_Zr_Å": [null, 2.478, null], "mean_distance_from_an_empty_site_of_O_to_its_neighbours_less_any_that_has_left_its_site_Å": [null, 2.15, null]}, "barrier_eV": [null, 2.453, null]}, "biaxial_strain_on_(0 0 1)": {"strain_%": [-2.0, -1.0, 0.0, 1.0, 2.0], "stress_GPa": [-7.99, -4.03, 0.0, 3.92, 7.67], "volume_change_per_unit_strain": 0.99, "lowest_form": {"mean_distance_from_Cl_to_its_3_nearest_Zr_Å": [2.533, 2.537, 2.542, 2.547, 2.555], "mean_distance_from_an_empty_site_of_O_to_its_neighbours_Å": [2.111, 2.127, 2.146, 2.163, 2.181]}, "saddle": {"mean_distance_from_Cl_to_its_3_nearest_Zr_Å": [null, null, 2.478, null, null], "mean_distance_from_an_empty_site_of_O_to_its_neighbours_less_any_that_has_left_its_site_Å": [null, null, 2.15, null, null]}, "barrier_eV": [null, null, 2.453, null, null]}, "uniaxial_stress_along_[1 0 0]": {"strain_%": [-1.0, 0.0, 1.0], "stress_GPa": [-2.08, 0.0, 2.22], "volume_change_per_unit_strain": 0.52, "lowest_form": {"mean_distance_from_Cl_to_its_3_nearest_Zr_Å": [2.543, 2.542, 2.539], "mean_distance_from_an_empty_site_of_O_to_its_neighbours_Å": [2.145, 2.146, 2.148]}, "saddle": {"mean_distance_from_Cl_to_its_3_nearest_Zr_Å": [null, 2.478, null], "mean_distance_from_an_empty_site_of_O_to_its_neighbours_less_any_that_has_left_its_site_Å": [null, 2.15, null]}, "barrier_eV": [null, 2.453, null]}}, "run_times": ["r²SCAN relaxation and search for lower states of the perfect supercell, in the DFT code (144 atoms): 147 s on 8 vCPUs (AMD EPYC).", "r²SCAN relaxation and search for lower states, in the DFT code (143 atoms): 1,281 s on 8 vCPUs (Intel Xeon).", "r²SCAN relaxations and searches for lower states under strain of the perfect supercell, in the DFT code, 3 runs (144 atoms): 333 to 593 s each on 8 vCPUs (AMD EPYC).", "r²SCAN relaxations and searches for lower states under strain, in the DFT code (143 atoms): 8,816 s on 8 vCPUs (Intel Xeon).", "r²SCAN saddle search and search for lower states, in the DFT code (143 atoms): 17,730 s on 8 vCPUs (Intel Xeon).", "HSE06 relaxation and search for lower states of the perfect supercell, in the DFT code (144 atoms): 37 s on one H200.", "HSE06 relaxation and search for lower states, in the DFT code (143 atoms): 38 s on one H100.", "HSE06 saddle search and search for lower states, in the DFT code (143 atoms): 343 s on one H100.", "PBEsol relaxation and search for lower states of the perfect supercell, in the DFT code (144 atoms): 89 s on 8 vCPUs (AMD EPYC).", "PBEsol relaxation and search for lower states, in the DFT code (143 atoms): 318 s on 8 vCPUs (Intel Xeon).", "PBEsol saddle search and search for lower states, in the DFT code (143 atoms): 2,797 s on 8 vCPUs (Intel Xeon)."]}